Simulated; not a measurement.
{"formula": "La3YSb2", "space_group": "Immm", "property": "Bader charges", "method": {"name": "r²SCAN+rVV10, with Bader's analysis of the density", "program": "our DFT code", "known_error": "In our tests on over 100 crystals, our DFT code's and VASP's mean charges of an element differed by 0.01 e in the median, and by about 0.3 e at most, in perchlorates, where our DFT code's match a calculation with all the electrons."}, "notes": ["Sites are numbered by element in the order of the structure's list, and are given only where an element's atoms differ by 0.05 e or more.", "A Bader charge is not an oxidation state: in a salt it's usually smaller, and in an alloy it also counts how the atoms share the space.", "Our own script averages the atoms' charges, and gives any maximum of the density on a bond between two like atoms of a non-metal or metalloid to those atoms.", "Electrons between the atoms, as in an electride, count as an atom's unless the density has a maximum there.", "The values leave out spin–orbit coupling."], "caution": "The crystal's structure or ground state is in some doubt; see the notes after the results.", "values": {"mean_charges_e": {"La": 1.0, "Y": 0.87, "Sb": -1.93}, "charges_of_unlike_sites_e": {"La1": 0.49, "La2": 1.25}, "mean_basin_volumes_Å3": {"La": 28.2, "Y": 22.4, "Sb": 42.2}}, "structure": {"cell": {"a": 4.528, "b": 4.723, "c": 17.898}, "sites": [["La", "2a", 0, 0, 0], ["La", "4j", 0.5, 0, 0.1797], ["Y", "2c", 0.5, 0.5, 0], ["Sb", "4j", 0.5, 0, 0.367]], "relaxed_in": "r²SCAN+rVV10", "starting_structure": "a calculated one from the Alexandria database"}, "ground_state": {"method": "r²SCAN+rVV10", "program": "our DFT code", "energy_above_hull_meV_per_atom": 29, "magnetic_order": "ferromagnetic"}, "notes_on_the_results": {"notes": ["The remaining notes are on the crystal's structure and ground state.", "DFT often gives a metal weak moments that the real one lacks, so this one's may not be real."]}, "run_times": {"this_property": ["Our DFT code, r²SCAN+rVV10 single point with Bader charges (6 atoms, 512 k-points, spin-polarised): 50 s on 16 vCPUs (AMD EPYC)."]}}